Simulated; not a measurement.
{"formula": "Sc2HfNbN4", "space_group": "P2/m", "property": "Bader charges", "method": {"name": "r²SCAN, with Bader's analysis of the density", "program": "our DFT code", "known_error": "In our tests on over 100 crystals, our DFT code's and VASP's mean charges of an element differed by 0.01 e in the median, and by about 0.3 e at most, in perchlorates, where our DFT code's match a calculation with all the electrons."}, "notes": ["A Bader charge is not an oxidation state: in a salt it's usually smaller, and in an alloy it also counts how the atoms share the space.", "Our own script averages the atoms' charges, and gives any maximum of the density on a bond between two like atoms of a non-metal or metalloid to those atoms.", "Electrons between the atoms, as in an electride, count as an atom's unless the density has a maximum there.", "The values leave out spin–orbit coupling."], "structure": {"cell": {"a": 5.468, "b": 3.15, "c": 5.504, "beta": 109.3}, "sites": [["Sc", "1a", 0, 0, 0], ["Sc", "1e", 0.5, 0.5, 0], ["Hf", "1f", 0, 0.5, 0.5], ["Nb", "1g", 0.5, 0, 0.5], ["N", "2m", 0.2476, 0, 0.7469], ["N", "2n", 0.2497, 0.5, 0.2517]], "relaxed_in": "r²SCAN", "starting_structure": "a calculated one from the Alexandria database"}, "values": {"mean_charges_e": {"Sc": 1.79, "Hf": 2.17, "Nb": 1.86, "N": -1.9}, "mean_basin_volumes_Å3": {"Sc": 8.7, "Hf": 10.6, "Nb": 11.6, "N": 12.5}}, "ground_state": {"method": "r²SCAN", "program": "our DFT code", "energy_above_hull_meV_per_atom": 76, "magnetic_order": "none"}, "run_times": {"this_property": ["Our DFT code, r²SCAN single point with Bader charges (8 atoms, 960 k-points): 11 s on 16 vCPUs (AMD EPYC)."]}}